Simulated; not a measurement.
{"formula": "Ag2Au5Zn4", "space_group": "P-1", "property": "relaxed structure and formation energy", "method": {"name": "r²SCAN", "program": "dft", "known_error": "On alloys and other crystals with few anions or none in our tests, it missed measured formation enthalpies by 0.05 eV per atom and volumes by 1.5% on average. Its competing phases and elements may have used any of our builds. Put on one zero, their energies agreed within 0.13 meV per atom in nine of ten, but about one magnetic run in fifty ended in another state."}, "notes": ["A learned potential took the relaxation's first steps, and DFT finished it. No distortion of lower symmetry was looked for, except any that an order of spins or orbitals brings, so the crystal may be unstable against one.", "The values with spin–orbit coupling rest on a further run, with no atom moved. All the others leave it out.", "The hull is built from a list of measured and predicted phases of these elements, in the same method. Most of those were relaxed by a learned potential and then loosely by DFT, which in a few left the potential's cell as it was.", "In our tests the cohesive energies of 22 transition metals missed by 0.4 eV per atom on average, and a compound carries its elements' errors in proportion.", "The states at the Fermi level are averaged over about 0.1 eV.", "A label such as Au1 counts that element's sites, in the structure's order.", "The formation energy is relative to fcc Ag, fcc Au and hcp Zn.", "Our list of phases has no other structure of this formula, so none was compared."], "structure": {"cell": {"a": 4.918, "b": 5.547, "c": 7.346, "alpha": 81.17, "beta": 76.71, "gamma": 79.72}, "sites": [["Ag", "2i", 0.2829, 0.1204, 0.6222], ["Au", "1a", 0, 0, 0], ["Au", "2i", 0.2206, 0.6512, 0.5086], ["Au", "2i", 0.4393, 0.2939, 0.9313], ["Zn", "2i", 0.069, 0.5429, 0.1749], ["Zn", "2i", 0.225, 0.0725, 0.2746]], "relaxed_in": "r²SCAN", "before_relaxation": {"source": "a calculated one from the Alexandria database", "space_group": "P-1", "cell": {"a": 5.005, "b": 5.576, "c": 7.407, "alpha": 82.33, "beta": 76.54, "gamma": 80.46}, "sites": [["Ag", "2i", 0.2815, 0.1174, 0.6243], ["Au", "1a", 0, 0, 0], ["Au", "2i", 0.2234, 0.6469, 0.5011], ["Au", "2i", 0.446, 0.2889, 0.9327], ["Zn", "2i", 0.061, 0.5403, 0.1733], ["Zn", "2i", 0.2257, 0.0756, 0.2772]]}}, "values": {"formation_energy_eV_per_atom": -0.104, "energy_above_hull_meV_per_atom": 85, "cohesive_energy_eV_per_atom": 2.72, "band_gap_eV": 0.0, "states_at_fermi_level_per_eV_per_atom": 0.26, "unenhanced_sommerfeld_coefficient_mJ_per_K2_per_mol_of_atoms": 0.61, "density_g_per_cm3": 12.74, "volume_Å3_per_atom": 17.32, "magnetic_order": "none", "formation_energy_with_spin_orbit_eV_per_atom": -0.107, "band_gap_with_spin_orbit_eV": 0.0, "states_at_fermi_level_with_spin_orbit_per_eV_per_atom": 0.26, "dimensions_of_bonding": 3, "is_polar": false, "nearest_neighbours_Å": {"Au–Zn": 2.61, "Zn–Zn": 2.62, "Ag–Zn": 2.69}, "neighbours": {"Ag": "4 Zn (3 at 2.69 and 1 at 2.79 Å), 1 Ag at 2.74 Å and 6 Au at 2.84 to 2.94 Å", "Au1": "4 Zn (2 at 2.62 and 2 at 2.66 Å), 2 Ag at 2.84 Å and 4 Au (2 at 2.84 and 2 at 3.05 Å)", "Au2": "4 Zn at 2.62 to 2.89 Å, 4 Ag at 2.85 to 2.94 Å and 3 Au (1 at 2.94, 1 at 3.00 and 1 at 3.27 Å)", "Au3": "5 Zn at 2.61 to 2.78 Å, 5 Au at 2.84 to 3.27 Å and 1 Ag at 2.90 Å", "Zn1": "6 Au at 2.61 to 2.89 Å, 2 Zn at 2.62 and 2.93 Å and 1 Ag at 2.69 Å", "Zn2": "1 Zn at 2.62 Å, 5 Au at 2.62 to 2.78 Å and 3 Ag (2 at 2.69 and 1 at 2.79 Å)"}, "lowest_mixture_of_other_formulas": [{"formula": "AgAu2Zn", "space_group": "P4/mmm", "share_of_atoms": 0.364, "formation_energy_eV_per_atom": -0.162, "structure_is_by_analogy": true}, {"formula": "AuZn", "space_group": "P2_13", "share_of_atoms": 0.364, "formation_energy_eV_per_atom": -0.232, "structure_is_by_analogy": true}, {"formula": "AgAuZn", "space_group": "P6_3/mmc", "share_of_atoms": 0.273, "formation_energy_eV_per_atom": -0.169, "structure_is_by_analogy": true}], "energy_above_that_mixture_meV_per_atom": 85}, "notes_on_the_results": {"notes": ["The AuZn in the mixture lies 10 meV per atom below a measured form, which is in space group Pm-3m (COD 1510322).", "No lower state came from starting with parallel spins."]}, "run_times": {"relaxation_and_ground_state": ["The learned potential PET-MAD, first guess at the structure, which DFT may not use (11 atoms): 12 s on 4 vCPUs (AMD EPYC).", "r²SCAN single point (11 atoms, 60 k-points, spin-polarised): 48 s on 4 vCPUs (Intel Xeon).", "r²SCAN single point, 4 runs (11 atoms): from 14 s (168 k-points, light settings) to 35 s (486 k-points) on 16 vCPUs (Intel Xeon), summing to 85 s.", "r²SCAN relaxation, 2 runs (11 atoms): 15 s (224 k-points, 6 steps) and 87 s (486 k-points, 5 steps) on 16 vCPUs.", "r²SCAN single point with band energies (11 atoms, 270 k-points, bands at 622 k-points): 44 s on 16 vCPUs (Intel Xeon).", "r²SCAN single point with density of states (11 atoms, 108 k-points, 864-point k-mesh for the density of states): 22 s on 16 vCPUs (Intel Xeon).", "r²SCAN+SOC single point with density of states (11 atoms, 108 k-points, 864-point k-mesh for the density of states): 2.2 min on 16 vCPUs (Intel Xeon).", "Together these used 1.8 vCPU-hours."]}}